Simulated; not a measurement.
{"subject": "Segregation of Zn to the coincidence interface of Mo(110) with bcc Ta(110)", "series": ["Guests at the coincidence interface of Mo(110) with bcc Ta(110), in which the guest changes", "Zn at the interfaces of Mo (bcc), in which the other material or the faces that meet changes"], "method": "Plane-wave PAW r²SCAN, at a cutoff of 450 eV, with no spin–orbit coupling, zero-point energy or entropy. The periodic cell has 87 sites and one guest for every 0.63 nm² of the interface, 8.2 Å from its images. Its size is fixed, and its second interface, whose atoms are held, is 13.6 Å away across the Mo. The learned potential PET-MAD proposed forms at the interface from 34 starts. r²SCAN relaxed 6 of those forms, mostly the likeliest to be lowest. The perfect crystal, in a cell of 128 sites, was searched likewise. The starts had the guest both on sites and in holes, and an atom that it replaces goes to the perfect crystal. The interface has more symmetry than the whole cell, so some of the forms that were relaxed may be near copies. Only the lowest of any that match is listed. A guest beside a vacancy wasn't tried, and a large one may lie lower there. Nor was it tried on the sites of the Ta or inside that, where it may lie lower. Relaxations ran to 0.015 eV/Å, looser than the program's default, on 6 k-points with a Gaussian smearing of 0.25 eV. Each energy is a single point on 38 k-points, at a smearing of 0.15 eV, with a search for lower electronic states, extrapolated to no smearing. In those the program solves a few k-points and interpolates to the rest, which isn't its default, and the search's trials take a coarser mesh. The other cells' meshes are about as dense. The other methods are such single points on r²SCAN's lowest structures, scaled to their own volume of Mo: PBEsol (300 eV, lengths × 0.9932) and RPBE (300 eV, lengths × 1.008). Neighbours are an element's atoms up to 1.25 times as far as its nearest. A segregation energy is a form's energy less that of the guest's lowest form in the perfect crystal, so a negative one means that the interface binds it. Whether the guest would dissolve or precipitate isn't tested.", "known_errors": "In our tests on 6 cases at interfaces, twice the area moved the lowest segregation energy by 0.04 eV on average (8% of the mean size, and at most 0.11 eV), and the change in the work of separation by 0.07 eV on average (8% of the mean size, and at most 0.18 eV). Harder searches on other potentials found a form over 0.05 eV lower, in the bulk or at the interface, in none of 20 random cases, and on the faces in 4 of 20. None of those tests had a compound wire or SiO2. ", "lab_check": "Too few measurements could be compared to pass or fail our segregation energies at interfaces. Against the only one, a loosely measured enthalpy at Al's interface with Al₂O₃, r²SCAN bound the guest too weakly, by 57% of the measured size.", "clean_interface": {"method": "r²SCAN", "surface_cells_of_wire_and_partner": [9, 8], "angle_between_their_shortest_lattice_vectors_deg": 19.5, "wire_strain_percent": 0, "partner_principal_strains_percent": [1.1, 1.1], "wire_thickness_A": 13.6, "partner_thickness_A": 9.3, "wire_atoms_in_a_full_layer": 9, "wire_atoms_added_at_the_interface": 1, "wires_outer_layers": [{"atoms": 1, "spacing_from_the_partners_first_layer_A": 0.08}, {"atoms": 9, "spacing_from_the_partners_first_layer_A": 2.32}], "pairs_across_the_interface": {"Mo-Ta": {"shortest_A": 2.66, "within_3.89_A": {"pairs_per_nm2": 64.9, "mean_A": 3.0}}}, "work_of_separation_J_m2": 5.29, "parted_face": "The faces keep the interface's own arrangement or number of atoms, so they aren't both perfect.", "work_of_adhesion_against_a_perfect_face_J_m2": 5.01, "work_of_parting_one_layer_within_the_wire_J_m2": 6.02, "found_by": "learned potentials' searches over translations and the number of the wire's atoms, with the lowest forms relaxed in r²SCAN. The orientation and termination were chosen, and the interface was kept sharp."}, "doubts": ["Some of these results are doubtful; see the notes after them."], "in_the_perfect_crystal": [{"form": "in place of Mo", "r²SCAN": {"site_without_the_guest": {"neighbours": "14 Mo at a mean 2.91 Å", "Voronoi_volume_A3": 15.6}, "guest_to_neighbours_A": {"Mo": [2.76, 2.76, 2.76, 2.76, 2.76, 2.76, 2.76, 2.76, 3.11, 3.11, 3.11, 3.11, 3.11, 3.11]}, "guest_Voronoi_volume_A3": 15.9, "largest_move_of_the_host_A": 0.04, "guest_Bader_charge_e": -0.15}}], "at_the_interface": [{"form": "in place of Mo, 1.0 Å from the plane, towards the Ta (the roomiest site)", "r²SCAN": {"site_without_the_guest": {"neighbours": "4 Mo at a mean 2.96 Å and 7 Ta at a mean 2.81 Å", "Voronoi_volume_A3": 16.6}, "guest_off_that_site_A": 0.39, "guest_to_neighbours_A": {"Mo": [2.59, 2.6, 2.96, 2.97], "Ta": [2.67, 2.7, 2.7, 2.74, 2.74, 2.94, 3.1]}, "guest_Voronoi_volume_A3": 15.6, "largest_move_of_the_host_A": 0.31, "guest_Bader_charge_e": -0.66, "segregation_energy_eV": -0.38}}, {"form": "in place of Mo, 3.5 Å from the plane", "r²SCAN": {"site_without_the_guest": {"neighbours": "14 Mo at a mean 2.90 Å", "Voronoi_volume_A3": 15.5}, "guest_to_neighbours_A": {"Mo": [2.74, 2.74, 2.75, 2.75, 2.75, 2.75, 2.76, 2.76, 3.08, 3.09, 3.09, 3.09, 3.11, 3.13]}, "guest_Voronoi_volume_A3": 15.7, "largest_move_of_the_host_A": 0.05, "guest_Bader_charge_e": -0.15, "segregation_energy_eV": 0.08}}, {"form": "in place of Mo, 3.5 Å from the plane (the tightest site)", "r²SCAN": {"site_without_the_guest": {"neighbours": "14 Mo at a mean 2.90 Å", "Voronoi_volume_A3": 15.5}, "guest_to_neighbours_A": {"Mo": [2.74, 2.74, 2.75, 2.75, 2.76, 2.76, 2.76, 2.76, 3.08, 3.1, 3.1, 3.1, 3.12, 3.13]}, "guest_Voronoi_volume_A3": 15.7, "largest_move_of_the_host_A": 0.06, "guest_Bader_charge_e": -0.15, "segregation_energy_eV": 0.16}}, {"form": "in place of Mo, 3.5 Å from the plane", "r²SCAN": {"site_without_the_guest": {"neighbours": "14 Mo at a mean 2.91 Å", "Voronoi_volume_A3": 15.6}, "guest_to_neighbours_A": {"Mo": [2.73, 2.74, 2.75, 2.76, 2.76, 2.76, 2.76, 2.76, 3.09, 3.1, 3.1, 3.1, 3.12, 3.14]}, "guest_Voronoi_volume_A3": 15.8, "largest_move_of_the_host_A": 0.05, "guest_Bader_charge_e": -0.15, "segregation_energy_eV": 0.24}}], "lowest_form": {"segregation_energy_eV": {"r²SCAN": -0.38, "PBEsol": -0.32, "RPBE": -0.3}, "agreement": "The methods agree on the sign. In r²SCAN, PBEsol and RPBE the interface binds the guest. They span 0.08 eV, or 21% of the largest."}, "cohesion": {"method": "The cell is parted between its two materials by 13 Å of vacuum, with a dipole correction, and relaxed. The change in the work of separation is the guest's energy on the faces less that in its lowest form at the interface (Rice and Wang's measure), so a positive one strengthens it and a negative one embrittles it. This is ideal brittle parting, with no plasticity, and it matters only as far as the guest gathers there. r²SCAN relaxed 2 of the potential's forms on the faces. The two materials stay joined at the cell's second interface.", "lab_check": "This sort missed its lab check, of the sign of a guest's effect on adhesion. With the guest in the lowest form that counted on either face, r²SCAN (in some cases r²SCAN+rVV10) had the right sign in 12 of 13 cases where it lowers a measured adhesion, and in 6 of 11 where it raises one (3 of 11 before we found values on oxides' faces unsound, and stopped counting them). With the guest kept on the wire's face those were 9 of 13 and 9 of 11. Most of the measurements are loose, and a bare face can be far more reactive than a real one.", "doubts": ["Some of these results are doubtful; see the notes after them."], "with_the_guest_on_the_face_of_the_wire": {"form": "in place of Mo, 0.2 Å beyond the outermost plane of the face of Mo, which is only of adatoms", "r²SCAN": {"site_without_the_guest": {"neighbours": "4 Mo at a mean 2.58 Å"}, "guest_to_neighbours_A": {"Mo": [2.59, 2.59, 2.94, 2.97]}, "largest_move_of_the_host_A": 0.06, "guest_Bader_charge_e": -0.11, "change_in_work_function_eV": 0.42, "segregation_energy_eV": -1.79}, "change_in_work_of_separation_eV_per_guest": {"r²SCAN": -1.4, "PBEsol": -1.56, "RPBE": -1.52}, "at_this_coverage": {"r²SCAN": {"J_m2": -0.36, "percent_of_the_clean_work": -6.7}}, "agreement": "The methods agree on the sign. In r²SCAN, PBEsol and RPBE it lowers the work of this parting, which isn't the easiest. They span 0.16 eV, or 10% of the largest."}, "with_the_guest_on_the_face_of_the_other_material": {"form": "1.9 Å beyond the outermost plane of the face of Ta, with one Mo site left empty on the other face", "r²SCAN": {"site_without_the_guest": {"neighbours": "4 Mo at a mean 2.58 Å"}, "guest_to_neighbours_A": {"Ta": [2.66, 2.67, 2.81]}, "largest_move_of_the_host_A": 0.12, "guest_Bader_charge_e": -0.27, "change_in_work_function_eV": -0.41, "segregation_energy_eV": -1.88}, "change_in_work_of_separation_eV_per_guest": {"r²SCAN": -1.5, "PBEsol": -1.56, "RPBE": -1.58}, "at_this_coverage": {"r²SCAN": {"J_m2": -0.38, "percent_of_the_clean_work": -7.2}}, "agreement": "The methods agree on the sign. In r²SCAN, PBEsol and RPBE it lowers the work of separation of the interface. They span 0.08 eV, or 5% of the largest."}, "notes_on_the_results": {"doubts": ["The site that is left empty held a loosely bound atom. The value with the guest on the Ta includes that gain, while those of guests that leave no site empty don't."]}}, "structure": {"about": "The lowest form at the interface, relaxed in r²SCAN, in Å, from the guest outwards. The interface is normal to z.", "cell": [[8.186, 0.0, 0.0], [-2.729, 7.718, 0.0], [-0.627, 1.257, 22.919]], "atoms": "Zn 0.00 0.00 0.00; Mo -0.93 -1.31 -2.03; Mo 0.93 1.31 -2.04; Ta 0.23 0.29 2.65; Ta 2.68 -0.04 0.33; Ta -0.92 2.51 0.32; Ta 1.05 -2.50 0.37; Ta -2.71 0.16 0.37; Ta -1.68 -2.38 0.39; Mo -1.81 1.29 -1.96; Mo 1.82 -1.28 -1.96; Ta 1.78 2.51 0.39; Ta -2.57 -0.80 2.90; Ta 0.10 -2.73 2.90; Mo -0.02 -0.02 -4.20; Ta -2.40 2.09 2.86; Ta 0.19 3.25 2.81; Ta 2.79 -1.58 2.87; Mo 0.00 -3.85 -1.96; Ta 3.04 1.27 2.81; Mo 3.63 1.29 -1.96; Ta -3.70 2.70 0.39; Ta 3.78 -2.59 0.39; Mo -0.93 2.56 -4.19; Mo 2.72 -0.03 -4.19; Mo -2.75 -0.03 -4.19; Mo 0.90 -2.61 -4.19; Mo 2.74 -3.86 -1.96; Mo 4.56 -1.29 -1.96; Mo 1.81 2.55 -4.20; Ta -2.58 -3.64 2.79; Mo -1.84 -2.61 -4.20; Ta -1.07 1.24 5.08; Ta 1.57 -0.64 5.08; Ta -1.13 -1.63 5.13; Ta 1.60 2.24 5.11; Mo -3.65 2.54 -4.17; Mo 3.62 -2.60 -4.17; Ta -3.85 0.32 5.12; Ta 1.58 -3.57 5.12; Mo 0.88 1.24 -6.41; Mo -0.94 -1.33 -6.41; Mo 1.79 -1.33 -6.41; Mo -1.85 1.24 -6.42; Mo 5.46 -3.85 -1.96; Ta 4.28 -2.58 5.13; Ta -3.87 3.19 5.11; Ta 0.39 0.26 7.39; Mo 3.61 1.24 -6.41; Mo -0.03 -3.90 -6.41; Ta -2.39 -0.52 7.41; Ta 0.18 -2.63 7.41; Mo 4.52 -1.33 -6.41; Mo 2.70 -3.91 -6.41; Ta 0.20 3.14 7.41; Ta 2.99 -1.58 7.39; Ta 3.04 1.43 7.41; Ta -2.47 2.29 7.44; Ta -2.60 -3.41 7.39; Mo -0.05 -0.07 -8.64; Mo -0.96 2.50 -8.64; Mo 2.68 -0.07 -8.65; Mo -2.78 -0.07 -8.64; Mo 0.86 -2.65 -8.64; Mo 1.77 2.50 -8.65; Mo -1.87 -2.64 -8.65; Mo 5.43 -3.90 -6.42; Mo -3.68 2.50 -8.65; Mo 3.59 -2.64 -8.65; Mo -0.79 1.18 9.76; Mo 0.18 -1.37 9.84; Mo 1.94 1.12 9.84; Mo -2.52 -1.51 9.84; Mo -3.47 1.10 9.80; Mo 2.92 -1.43 9.98; Mo 1.17 3.71 9.84; Mo -1.60 3.73 9.80; Mo 0.84 1.20 -10.86; Mo -0.99 -1.37 -10.86; Mo 1.71 -1.35 -10.87; Mo -1.88 1.19 -10.89; Mo -4.28 3.65 9.76; Mo 3.58 1.18 -10.86; Mo -0.05 -3.95 -10.86; Mo 4.48 -1.38 -10.86; Mo 2.66 -3.95 -10.86; Mo 5.43 -3.98 -10.87"}, "notes_on_the_results": {"doubts": ["One added Mo atom has entered the first layer of Ta, so this interface isn't quite sharp, and further mixing wasn't tried."]}, "run_times": ["relaxations with the learned potential PET-MAD, which propose the guest's sites, 3 runs (87 to 128 atoms): 49 to 96 s each on 16 vCPUs (AMD EPYC, Intel Xeon).", "r²SCAN relaxation, 16 runs (87 to 129 atoms): 177 to 1,315 s each on 8 vCPUs (AMD EPYC, Intel Xeon).", "r²SCAN single point, with a search for lower electronic states, in the DFT code (128 atoms): 340 s on 16 vCPUs (AMD EPYC).", "r²SCAN single point, with a search for lower electronic states, in the DFT code, 2 runs (87 to 128 atoms): 38 to 54 s each on one H200.", "PBEsol stresses of the perfect crystal, for its lattice, in the DFT code (1 atoms): 5 s on 16 vCPUs (AMD EPYC).", "PBEsol single point, with a search for lower electronic states, in the DFT code (128 atoms): 22 s on one H200.", "PBEsol single point, with a search for lower electronic states, in the DFT code (128 atoms): 144 s on 16 vCPUs (AMD EPYC).", "RPBE stresses of the perfect crystal, for its lattice, in the DFT code (1 atoms): 4 s on 16 vCPUs (AMD EPYC).", "RPBE single point, with a search for lower electronic states, in the DFT code (128 atoms): 20 s on one H200.", "RPBE single point, with a search for lower electronic states, in the DFT code (128 atoms): 100 s on 16 vCPUs (AMD EPYC).", "r²SCAN single point, with a search for lower electronic states, in the DFT code, 7 runs (87 atoms): 763 to 999 s each on 8 vCPUs (AMD EPYC, Intel Xeon).", "PBEsol single point, with a search for lower electronic states, in the DFT code, 5 runs (87 atoms): 520 to 770 s each on 8 vCPUs (AMD EPYC, Intel Xeon).", "RPBE single point, with a search for lower electronic states, in the DFT code, 5 runs (87 atoms): 315 to 1,503 s each on 8 vCPUs (AMD EPYC, AMD EPYC 9755, Intel Xeon).", "r²SCAN single point, with a search for lower electronic states, in the DFT code, in which at least one calculation stopped for want of memory, 3 runs (87 atoms): 139 to 2,020 s each on 8 vCPUs (AMD EPYC, Intel Xeon).", "r²SCAN single point, with a search for lower electronic states, in the DFT code, 2 runs (87 atoms): 70 to 73 s each on one H100."]}